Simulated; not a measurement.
{"formula": "BaCaZnS3", "space_group": "Cmcm", "property": "band gap", "method": {"name": "HSE06, without phonons or spin–orbit coupling, but for the values that name the coupling", "program": "dft", "known_error": "In our tests on 150 semiconductors to which it gave 1 to 4 eV, HSE06 missed the measured gap by 0.3 eV on average, and was up to about 1 eV too narrow in ionic ones."}, "notes": ["Coordinates of k are in the reciprocal axes of the conventional cell."], "values": {"band_gap_eV": 3.14, "gap_type": "indirect", "valence_top_at": "Γ", "conduction_bottom_at": "zone-boundary point k = (0, 1, 0)", "least_direct_gap_eV": 3.29, "least_direct_gap_at": "zone-boundary point k = (0, 1, 0)", "band_gap_with_spin_orbit_eV": 3.11}, "structure": {"cell": {"a": 4.081, "b": 13.657, "c": 10.604}, "sites": [["Ba", "4c", 0, 0.2538, 0.25], ["Ca", "4a", 0, 0, 0], ["Zn", "4c", 0, 0.5349, 0.25], ["S", "4c", 0, 0.935, 0.25], ["S", "8f", 0, 0.3671, 0.5731]], "relaxed_in": "r²SCAN", "starting_structure": "a calculated one from the Open Quantum Materials Database"}, "ground_state": {"method": "r²SCAN", "program": "dft", "energy_above_hull_meV_per_atom": 23, "band_gap_eV": 2.56, "magnetic_order": "none"}, "notes_on_the_results": {"notes": ["The gap with spin–orbit coupling is HSE06's, less the 0.03 eV that the coupling takes from the gap in r²SCAN on this structure."]}, "run_times": {"this_property": ["HSE06 single point (12 atoms, 48 k-points): 17 s on 16 vCPUs (AMD EPYC).", "r²SCAN+SOC single point with band energies (12 atoms, 48 k-points, with a search for the band edges over many further k-points): 20 s on 16 vCPUs (AMD EPYC).", "Together these used 9.9 vCPU-minutes.", "Of these, the runs added for a study of the band edges with spin–orbit coupling (methods run: r²SCAN+SOC) used 5.3 vCPU-minutes.", "A calculation may also rest on runs that weren't added for it."]}}